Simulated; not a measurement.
{"formula": "AgAsS2", "space_group": "C2/c", "property": "spin–orbit splittings at the band edges", "method": {"name": "r²SCAN with spin–orbit coupling", "program": "dft", "known_error": "In our tests on 11 semiconductors with no atom heavier than tellurium, r²SCAN's split-off energies were typically 5% under the measured ones (in Carrier and Wei, arXiv:cond-mat/0403409), while its gaps are usually too narrow, and its spin splittings have had only one test against measurement (Sakano et al., arXiv:1205.3005)."}, "notes": ["The bands, and so the gap, were made self-consistent with spin–orbit coupling, with no atom moved.", "The crystal has an inversion, which with time reversal keeps every level twofold, so no band's spins are split.", "Coordinates of k are in the reciprocal axes of the conventional cell.", "The remaining notes are on the crystal's structure and ground state.", "r²SCAN puts Cu's and Ag's filled d levels too high, so such a compound's gap is typically 0.6 to 1.1 eV too narrow, and can close."], "caution": "The crystal's structure or ground state is in some doubt; see the notes after the results.", "values": {"r²SCAN_gap_without_the_coupling_eV": 0.82, "r²SCAN_gap_with_the_coupling_eV": 0.82, "valence_top_at": "near k = (0.9, 0, −0.38)", "conduction_bottom_at": "near k = (0.01, 1, 0.19)", "valence_spin_splitting_meV": 0, "valence_spin_splitting_coefficient_α_eV_Å": 0, "conduction_spin_splitting_meV": 0, "conduction_spin_splitting_coefficient_α_eV_Å": 0}, "measured": ["Measured on AgAsS2 (phase not stated): band gap 2.08 eV (295 K, indirect, polarization perpendicular to crystal axis, indirect absorption edge).", "Measured on AgAsS2 (phase not stated): band gap 1.95 eV."], "structure": {"cell": {"a": 7.599, "b": 7.96, "c": 6.45, "beta": 122.29}, "sites": [["Ag", "4e", 0, 0.1161, 0.25], ["As", "4e", 0, 0.5932, 0.25], ["S", "8f", 0.2184, 0.4079, 0.2348]], "relaxed_in": "r²SCAN", "starting_structure": "a calculated one from the Alexandria database"}, "ground_state": {"method": "r²SCAN", "program": "dft", "energy_above_hull_meV_per_atom": 41, "magnetic_order": "none"}, "notes_on_the_results": {"notes": ["Without the coupling, neither edge is a threefold level that lies clear of the other bands, so no split-off energy is given.", "The remaining notes are on the crystal's structure and ground state.", "The crystal's relaxation began in space group P-1 with 8 atoms in the primitive cell, and ended within 0.03 Å of the higher symmetry of space group C2/c.", "The crystal lies 41 meV per atom above another structure of this formula, a measured one (COD 9008166) in space group R-3."]}, "run_times": {"this_property": ["r²SCAN+SOC single point with band energies (8 atoms, 100 k-points, with a search for the band edges over many further k-points): 21 s on 16 vCPUs (Intel Xeon)."]}}